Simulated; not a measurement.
{"formula": "Cu3Pd4O12", "space_group": "Im-3", "property": "Bader charges", "method": {"name": "r²SCAN, with Bader's analysis of the density", "program": "our DFT code", "known_error": "In our tests on over 100 crystals, our DFT code's and VASP's mean charges of an element differed by 0.01 e in the median, and by about 0.3 e at most, in perchlorates, where our DFT code's match a calculation with all the electrons."}, "notes": ["A Bader charge is not an oxidation state: in a salt it's usually smaller, and in an alloy it also counts how the atoms share the space.", "Our own script averages the atoms' charges, and gives any maximum of the density on a bond between two like atoms of a non-metal or metalloid to those atoms.", "Electrons between the atoms, as in an electride, count as an atom's unless the density has a maximum there.", "The remaining notes are on the crystal's structure and ground state.", "r²SCAN binds monovalent Cu in oxides too weakly against divalent Cu and the metal, by about 0.1 eV for each Cu atom in our test against measurement. So it makes Cu₂O unstable against CuO and Cu, though the real one is stable."], "caution": "The crystal's structure or ground state is in some doubt; see the notes after the results.", "structure": {"cell": {"a": 7.381}, "sites": [["Cu", "6b", 0, 0.5, 0.5], ["Pd", "8c", 0.25, 0.25, 0.25], ["O", "24g", 0, 0.1784, 0.3266]], "relaxed_in": "r²SCAN", "starting_structure": "a calculated one from the Alexandria database"}, "values": {"mean_charges_e": {"Cu": 1.35, "Pd": 1.55, "O": -0.86}, "mean_basin_volumes_Å3": {"Cu": 8.4, "Pd": 11.1, "O": 10.8}}, "ground_state": {"method": "r²SCAN", "program": "our DFT code", "energy_above_hull_meV_per_atom": 69, "magnetic_order": "none"}, "notes_on_the_results": {"notes": ["The remaining notes are on the crystal's structure and ground state.", "By the formula's charges, there are holes on its Cu or its anions, which r²SCAN may spread too far. So the real crystal may have moments or a gap, as most other salts with such holes do in our calculations."]}, "run_times": {"this_property": ["Our DFT code, r²SCAN single point with Bader charges (19 atoms, 8×8×8 k-mesh): 34 s on 4 vCPUs (Intel Xeon)."]}}